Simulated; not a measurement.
{"formula": "Mn2V2O7", "space_group": "P-1", "property": "effective masses", "method": {"name": "r²SCAN+U without spin–orbit coupling or phonons, as the bare bands' conductivity masses, averaged over each edge's carriers at 300 K", "program": "The DFT code and BoltzTraP2 26.3.1"}, "notes": ["A carrier's mass is the harmonic mean over directions.", "The distance to the next band is the least at one k-point, among the states within 0.1 eV of the edge.", "A density-of-states mass is that of one band with both spins which would hold as many carriers.", "The moments are held in their order, which a real crystal may have lost at 300 K. Another order, even of nearly the same energy, can halve or double a heavy mass.", "These masses can depend strongly on the U, and with the same U two codes differed by a quarter in one of our tests. Real carriers in such a crystal may hop as small polarons, which are left out.", "Coordinates of k are in the reciprocal axes of the conventional cell.", "The remaining notes are on the crystal's structure and ground state.", "In our tests on oxides of divalent Mn or Ni, the gap in r²SCAN with a U was mostly too narrow, by up to 1.8 eV.", "r²SCAN+U can choose the wrong magnetic order, or give one to a crystal that really has none."], "caution": "Some of these results are doubtful; see the notes after them.", "structure": {"cell": {"a": 6.876, "b": 7.95, "c": 10.893, "alpha": 86.99, "beta": 71.82, "gamma": 83.56}, "sites": [["Mn", "2i", 0.0826, 0.1377, 0.0796], ["Mn", "2i", 0.1032, 0.1142, 0.5839], ["Mn", "2i", 0.4037, 0.4064, 0.4052], ["Mn", "2i", 0.4153, 0.4075, 0.9013], ["V", "2i", 0.0552, 0.5997, 0.149], ["V", "2i", 0.0744, 0.7134, 0.6379], ["V", "2i", 0.4318, 0.8326, 0.3686], ["V", "2i", 0.4342, 0.8479, 0.8709], ["O", "2i", 0.0053, 0.3913, 0.2052], ["O", "2i", 0.0274, 0.72, 0.2732], ["O", "2i", 0.0592, 0.9039, 0.7141], ["O", "2i", 0.1198, 0.33, 0.9304], ["O", "2i", 0.1217, 0.3062, 0.4228], ["O", "2i", 0.181, 0.8902, 0.465], ["O", "2i", 0.1883, 0.9136, 0.963], ["O", "2i", 0.3008, 0.591, 0.5617], ["O", "2i", 0.3077, 0.5816, 0.0536], ["O", "2i", 0.3961, 0.1812, 0.0433], ["O", "2i", 0.4025, 0.1815, 0.5429], ["O", "2i", 0.4464, 0.6706, 0.7883], ["O", "2i", 0.4535, 0.647, 0.2935], ["O", "2i", 0.4888, 0.9893, 0.2482]], "relaxed_in": "r²SCAN+U (U = 1.7 eV on Mn and 1 eV on V)", "starting_structure": "a calculated one from the Materials Project"}, "values": {"electron_mass_mₑ": 6.6, "electron_masses_by_direction_mₑ": {"at 11° from [01−1]": 3.5, "at 28° from [1−10]": 9.1, "at 19° from [111]": 18}, "electron_density_of_states_mass_mₑ": 4.6, "effective_density_of_conduction_states_at_300_K_per_cm3": 2.5e+20, "conduction_bottom_at": "zone-boundary point k = (0, 0.5, 0.5)", "distance_to_the_next_conduction_band_of_its_spin_eV": 0.01, "distance_to_the_conduction_bottom_of_the_other_spin_eV": 0.36, "hole_mass_mₑ": 4.4, "hole_masses_by_direction_mₑ": {"at 9° from the normal to the bc plane": 2.3, "at 12° from [011]": 5.5, "at 27° from the normal to the ac plane": 16}, "hole_density_of_states_mass_mₑ": 3.8, "effective_density_of_valence_states_at_300_K_per_cm3": 1.9e+20, "valence_top_at": "near k = (0.42, 0.17, −0.25)", "distance_to_the_next_valence_band_of_its_spin_eV": 0.02, "distance_to_the_valence_top_of_the_other_spin_eV": 2.02}, "ground_state": {"method": "r²SCAN+U", "program": "dft", "energy_above_hull_meV_per_atom": 0, "magnetic_order": "ferromagnetic", "kind_of_order_is_decided_in_this_method": false}, "notes_on_the_results": {"notes": ["The gap of these bands, 1.26 eV, is well under HSE06's, 2.17, but HSE06 can overstate the gaps of such compounds, so either may be the nearer.", "The remaining notes are on the crystal's structure and ground state.", "The magnetic order is undecided, since the lowest states are too close to rank with confidence.", "The gap depends on the order: in r²SCAN+U and on the same k-points, another state, with opposed spins and no net moment, has a gap that is 0.23 eV wider."], "on_the_method": {"known_error": "We have no test on magnets or on bands as narrow as its electrons' and holes', whose masses depend strongly on the functional and the U, and whose real carriers often hop as small polarons."}}, "run_times": {"this_property": ["r²SCAN+U single point with band energies, 10 runs (44 atoms, 90 k-points, spin-polarised): from 77 s (bands at 2 k-points) to 6.4 min (bands at 160 k-points) on 16 vCPUs, summing to 32 min.", "BoltzTraP2, band interpolation and Boltzmann transport (44 atoms, 17 bands, 531 irreducible k-points): 8 s on 4 vCPUs (Intel Xeon).", "Together these used 8.6 vCPU-hours."]}}